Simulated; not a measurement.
{"molecule": "VO(OMe)", "what": "How methoxooxovanadium ionises, takes up an electron and breaks into ions, in the gas", "formula": "CH3O2V", "ligands": {"OMe": "methoxo"}, "about": "Each species is calculated as one molecule in vacuum, in its lowest form found. Molecules are chosen to fill series, and some have never been made.", "series": ["The ions of MO(OMe), in the gas", "The ions of V(O)X, in the gas", "The ions of VO(OMe)ₙ, in the gas", "Ions by the loss of O from MO(OMe), in the gas", "Ions by the loss of O from V(O)X, in the gas", "Ions by the loss of O from VO(OMe)ₙ, in the gas", "Ions by the loss of OMe from MO(OMe), in the gas", "Ions by the loss of X from V(O)X, in the gas", "Ions by the loss of OMe from VO(OMe)ₙ, in the gas"], "method": {"program": "PySCF 2.15.1, with density fitting. Our own code converges most of its orbitals, by direct minimisation, moves the atoms, and does some of its sums in a faster order.", "structures": "Relaxed in ωB97X-D3(BJ) and def2-TZVP (def2-SVP on C and H past 12 atoms), with core potentials beyond Kr, and with diffuse s and p functions for an anion. Differences of its forces gave the harmonic vibrations. Hirshfeld's charges and spins rest on spherical, spin-restricted Hartree–Fock atoms in their ground configurations, with fractional fillings.", "search": "A neutral's shapes, conformers and spins were searched with the learned potential OrbMol-v2, and then with DFT. Each ion was relaxed in its likely spins, first in def2-SVP, from the neutral's structure, from forms that the potential proposed and, with up to 8 atoms, from stretched and bent ones. It's the lowest form that any start reached, even if its bonds changed. Other isomers weren't searched for, and may lie lower.", "energies": "Differences of single points on those structures, with all electrons and scalar relativity (X2C), in x2c-TZVPPall with diffuse s, p and d functions (on H, x2c-TZVPall with a diffuse s). Each electronic state is the lowest found in ωB97X-D3(BJ), and the other methods start from it. Open shells are unrestricted, and so is a singlet where that was found to lower it. The main method is ωB97M-V, whose VV10 term is added after convergence, and B2GP-PLYP is a double hybrid. Each species has the spin that is lowest in ωB97M-V, unless all three other functionals put another lower. PBE0, and r²SCAN more so, tend to spread a hole or an extra electron too widely, which makes such ions too stable. An anion counts only if it holds its electron, in ωB97M-V and at its own structure, since the energy of one that doesn't depends on the basis.", "CCSD(T)": "On BHandHLYP's determinant of the same state, in x2c-QZVPPall with diffuse s to f functions (on H, x2c-TZVPPall with diffuse s and p). The empty orbitals are cut to the natural ones with fillings over about 10⁻⁴, and MP2 adds the rest. The valence is correlated, with the outer core of groups 1 to 12 and the filled d shell of groups 13 and 14. It isn't extrapolated to a complete basis.", "shared_terms": "Every method's value includes the same spin–orbit shift, from two-component X2C with Boettger's screening, in a split-valence basis, with 30% exact and 70% non-collinear Slater exchange, whose spin part is scaled where a transition metal's spin would otherwise change. In tests that scaling itself lowered a state by up to 0.14 eV (2% of an ionisation energy), and which states had it isn't recorded. The shift can also miss much of a degenerate level's lowering, which matters most in small radicals of heavy metals. Adiabatic values and thresholds are for 0 K, with the same unscaled zero-point energies. Vertical ones have none. An affinity is positive where the anion lies below the neutral.", "neutrals_whose_search_was_refined_in_PBE0-D3(BJ)_in_dft": ["OCH3"]}, "checks_against_measurements": ["On 24 measured vertical ionisation energies of transition metals' compounds (d⁰ and d¹⁰ halides and oxides, metallocenes and two carbonyls), ωB97M-V is off by a mean of 0.22 eV (2.3%), which passes the limit of 5% that was set beforehand, as do its trends. It had no case like this one, so this counts as unchecked.", "On 23 measured adiabatic ionisation energies of transition metals' compounds (small oxides, carbonyls, Cp compounds and three monofluorides), ωB97M-V is off by a mean of 0.22 eV (2.9%), which passes the limit of 5% that was set beforehand, as do its trends. It had no case like this one, so this counts as unchecked.", "On 36 measured adiabatic electron affinities of transition metals' compounds (mostly oxides and carbonyls, with only two halides), ωB97M-V is off by a mean of 0.20 eV (9.8%), which passes the limit of 12% that was set beforehand, as do its trends. It had no case like this one, so this counts as unchecked.", "On 14 measured vertical detachment energies (two thirds of them of metal halides' closed-shell anions), ωB97M-V is off by a mean of 0.13 eV (2.7%), but that is too few to judge. It gave no value for 1 more. Its mean signed error is -2.0%, and its largest is 0.22 eV. Its differences between related molecules are 17% off, and 5 of the 5 that are clearly not zero have the right sign. The other methods' mean errors are PBE0-D3(BJ) 11.1% on 14, r²SCAN-D4 15.0% on 14, B2GP-PLYP-D3(BJ) 5.4% on 14, CCSD(T) 1.2% on 14.", "On 16 measured thresholds of dissociative ionisation (of halomethanes, three hydrides and three carbonyls), ωB97M-V is off by a mean of 0.25 eV (2.1%), which passes the limit of 3% that was set beforehand, as do its trends. It had no case like this one, so this counts as unchecked.", "Vertical affinities and the other thresholds have no check of their own."], "check_of_the_search": "120 of these molecules, of up to 25 atoms, were drawn at random and calculated again from other starts, with twice the search. Of 63 main-group ones, 59 kept their ionisation energies and adiabatic affinity within 0.05 eV (about 0.5% of an ionisation energy), and in 1 a value changed by over 0.2 eV or only one search found the ion. Of 57 with a transition metal, 54 kept their ionisation energies and adiabatic affinity within 0.05 eV (about 0.5% of an ionisation energy), and in none a value changed by over 0.2 eV or only one search found the ion.", "check_in_a_second_code": "Psi4 1.11 repeated ωB97M-V's single points for 56 small molecules drawn at random, from its own first guess and with no search for the electronic state. Of 99 adiabatic ionisation energies and affinities, 88 agree within 0.02 eV (about 0.2% of an ionisation energy, or 1% of an affinity), and 9 differ by over 0.1 eV. In 8 of those Psi4's total energies are the higher, as they would be if it stopped in a higher state. The median difference is 0.3 meV. ", "doubts": ["Some of these results are doubtful; see the notes after them."], "ionisation": {"vertical_ionisation_energy": {"eV": {"ωB97M-V": 8.57, "PBE0-D3(BJ)": 8.46, "r²SCAN-D4": 8.02, "B2GP-PLYP-D3(BJ)": 8.29, "CCSD(T)": 8.21}, "agreement": "They agree on its sign, and span 0.55 eV (6% of ωB97M-V's).", "of_which_eV": {"spin–orbit": 0.0}}, "adiabatic_ionisation_energy": {"eV": {"ωB97M-V": 7.81, "PBE0-D3(BJ)": 7.73, "r²SCAN-D4": 7.29, "B2GP-PLYP-D3(BJ)": 7.35, "CCSD(T)": 7.46}, "agreement": "They agree on its sign, and span 0.52 eV (7% of ωB97M-V's).", "of_which_eV": {"zero-point": 0.03, "spin–orbit": 0.0}}, "the_ion's_relaxation_from_the_neutral's_structure_in_ωB97M-V_eV": -0.78, "the_orbital_that_is_emptied_in_ωB97M-V": {"percent_on": {"V 3d": 95}, "rms_radius_Å": 1.0, "without_that_electron_it_is_a": "doublet"}}, "attachment": {"vertical_electron_affinity": {"eV": {"ωB97M-V": 1.03, "PBE0-D3(BJ)": 1.2, "r²SCAN-D4": 1.3, "B2GP-PLYP-D3(BJ)": 1.02, "CCSD(T)": 1.13}, "agreement": "They agree on its sign, and span 0.28 eV (27% of ωB97M-V's).", "of_which_eV": {"spin–orbit": 0.0}}, "adiabatic_electron_affinity": {"eV": {"ωB97M-V": 1.22, "PBE0-D3(BJ)": 1.36, "r²SCAN-D4": 1.51, "B2GP-PLYP-D3(BJ)": 1.19, "CCSD(T)": 1.33}, "agreement": "They agree on its sign, and span 0.32 eV (26% of ωB97M-V's).", "of_which_eV": {"zero-point": 0.04, "spin–orbit": 0.0}}, "anion's_vertical_detachment_energy": {"eV": {"ωB97M-V": 1.33, "PBE0-D3(BJ)": 1.45, "r²SCAN-D4": 1.45, "B2GP-PLYP-D3(BJ)": 1.26, "CCSD(T)": 1.38}, "agreement": "They agree on its sign, and span 0.19 eV (14% of ωB97M-V's).", "of_which_eV": {"spin–orbit": 0.0}}, "the_ion's_relaxation_from_the_neutral's_structure_in_ωB97M-V_eV": -0.16, "the_extra_electron's_orbital_in_the_relaxed_anion_in_ωB97M-V": {"percent_on": {"V 4s": 56, "V 3d": 26, "O 2p": 7, "beyond the free atoms' filled and partly filled shells": 11}, "rms_radius_Å": 2.0, "without_that_electron_it_is_a": "triplet"}}, "breaking": {"a_threshold_is": "The least energy that an electron has to bring, for two parts at rest in their lowest forms. An ion can appear later than that, since no barrier or rate of breaking is calculated, and attachment happens only at the molecule's resonances, which aren't calculated either. A negative threshold means that the step gives out energy. To break a bond into neutrals or an ion pair, an electron usually has to excite the molecule first, which can take several eV more than the energy given. Only the breaks that are listed were calculated, and another, such as one within a ligand or the loss of H2 or HX, may need less.", "breaks": [{"parts": [{"species": "V(OMe)", "name": "methoxovanadium", "spins": {"V(OMe)": "quintet", "V(OMe)⁺": "quartet", "V(OMe)⁻": "quartet"}, "in_ωB97M-V_eV": {"adiabatic ionisation energy": 6.41, "adiabatic electron affinity": 0.75}}, {"species": "O", "name": "oxygen atom", "spins": {"O": "triplet", "O⁺": "quartet", "O⁻": "doublet"}, "in_ωB97M-V_eV": {"adiabatic ionisation energy": 13.79, "adiabatic electron affinity": 1.47}}], "thresholds": [{"bond dissociation energy at 0 K": "VO(OMe) → V(OMe) + O", "eV": {"ωB97M-V": 6.36, "PBE0-D3(BJ)": 6.18, "r²SCAN-D4": 6.43, "B2GP-PLYP-D3(BJ)": 6.7, "CCSD(T)": 6.72}, "agreement": "They agree on its sign, and span 0.54 eV (8% of ωB97M-V's).", "of_which_eV": {"zero-point": -0.09, "spin–orbit": 0.0}}, {"dissociative ionisation": "e⁻ + VO(OMe) → V(OMe)⁺ + O + 2 e⁻", "eV": {"ωB97M-V": 12.77, "PBE0-D3(BJ)": 12.67, "r²SCAN-D4": 12.93, "B2GP-PLYP-D3(BJ)": 13.04, "CCSD(T)": 13.08}, "agreement": "They agree on its sign, and span 0.41 eV (3% of ωB97M-V's).", "of_which_eV": {"zero-point": -0.08, "spin–orbit": 0.0}, "dissociation_energy_of_VO(OMe)⁺_into_these_in_ωB97M-V_eV": 4.96}, {"dissociative ionisation": "e⁻ + VO(OMe) → V(OMe) + O⁺ + 2 e⁻", "eV": {"ωB97M-V": 20.15, "PBE0-D3(BJ)": 20.01, "r²SCAN-D4": 20.12, "B2GP-PLYP-D3(BJ)": 20.34, "CCSD(T)": 20.22}, "agreement": "They agree on its sign, and span 0.33 eV (2% of ωB97M-V's).", "of_which_eV": {"zero-point": -0.09, "spin–orbit": 0.0}, "dissociation_energy_of_VO(OMe)⁺_into_these_in_ωB97M-V_eV": 12.34}, {"dissociative attachment": "e⁻ + VO(OMe) → V(OMe)⁻ + O", "eV": {"ωB97M-V": 5.62, "PBE0-D3(BJ)": 5.64, "r²SCAN-D4": 5.96, "B2GP-PLYP-D3(BJ)": 6.02, "CCSD(T)": 5.89}, "agreement": "They agree on its sign, and span 0.40 eV (7% of ωB97M-V's).", "of_which_eV": {"zero-point": -0.11, "spin–orbit": 0.0}, "dissociation_energy_of_VO(OMe)⁻_into_these_in_ωB97M-V_eV": 6.84}, {"dissociative attachment": "e⁻ + VO(OMe) → V(OMe) + O⁻", "eV": {"ωB97M-V": 4.89, "PBE0-D3(BJ)": 4.81, "r²SCAN-D4": 4.94, "B2GP-PLYP-D3(BJ)": 5.32, "CCSD(T)": 5.33}, "agreement": "They agree on its sign, and span 0.52 eV (11% of ωB97M-V's).", "of_which_eV": {"zero-point": -0.09, "spin–orbit": 0.0}, "dissociation_energy_of_VO(OMe)⁻_into_these_in_ωB97M-V_eV": 6.11}, {"ion pair": "e⁻ + VO(OMe) → V(OMe)⁺ + O⁻ + e⁻", "eV": {"ωB97M-V": 11.3, "PBE0-D3(BJ)": 11.31, "r²SCAN-D4": 11.44, "B2GP-PLYP-D3(BJ)": 11.66, "CCSD(T)": 11.68}, "agreement": "They agree on its sign, and span 0.38 eV (3% of ωB97M-V's).", "of_which_eV": {"zero-point": -0.08, "spin–orbit": 0.0}}]}, {"parts": [{"species": "VO", "name": "vanadium monoxide", "spins": {"VO": "quartet", "VO⁺": "triplet", "VO⁻": "triplet"}, "in_ωB97M-V_eV": {"adiabatic ionisation energy": 7.2, "adiabatic electron affinity": 1.14}}, {"species": "OCH3", "name": "methoxy radical", "spins": {"OCH3": "doublet", "OCH3⁺": "singlet", "OCH3⁻": "singlet"}, "in_ωB97M-V_eV": {"adiabatic ionisation energy, to OCH3⁺ (rearranged)": 7.17, "adiabatic electron affinity": 1.46}, "notes": ["OCH3⁺ has 1 stretched or broken C–H bond (1.89 Å) and 1 new O–H contact at a bonding distance (0.98 Å).", "In the search's def2-SVP, the lowest form with the neutral's bonds is a triplet 3.5 eV higher, which may not be a minimum."]}], "thresholds": [{"bond dissociation energy at 0 K": "VO(OMe) → VO + OCH3", "eV": {"ωB97M-V": 4.02, "PBE0-D3(BJ)": 3.72, "r²SCAN-D4": 3.67, "B2GP-PLYP-D3(BJ)": 4.0, "CCSD(T)": 4.1}, "agreement": "They agree on its sign, and span 0.43 eV (11% of ωB97M-V's).", "of_which_eV": {"zero-point": -0.13, "spin–orbit": 0.0}}, {"dissociative ionisation": "e⁻ + VO(OMe) → VO⁺ + OCH3 + 2 e⁻", "eV": {"ωB97M-V": 11.22, "PBE0-D3(BJ)": 11.17, "r²SCAN-D4": 11.27, "B2GP-PLYP-D3(BJ)": 11.22, "CCSD(T)": 11.38}, "agreement": "They agree on its sign, and span 0.21 eV (2% of ωB97M-V's).", "of_which_eV": {"zero-point": -0.13, "spin–orbit": 0.0}, "dissociation_energy_of_VO(OMe)⁺_into_these_in_ωB97M-V_eV": 3.4}, {"dissociative ionisation": "e⁻ + VO(OMe) → VO + OCH3⁺ (rearranged) + 2 e⁻", "eV": {"ωB97M-V": 11.19, "PBE0-D3(BJ)": 11.08, "r²SCAN-D4": 11.11, "B2GP-PLYP-D3(BJ)": 11.17, "CCSD(T)": 11.25}, "agreement": "They agree on its sign, and span 0.17 eV (2% of ωB97M-V's).", "of_which_eV": {"zero-point": -0.02, "spin–orbit": 0.0}, "dissociation_energy_of_VO(OMe)⁺_into_these_in_ωB97M-V_eV": 3.38}, {"dissociative attachment": "e⁻ + VO(OMe) → VO⁻ + OCH3", "eV": {"ωB97M-V": 2.87, "PBE0-D3(BJ)": 2.79, "r²SCAN-D4": 2.82, "B2GP-PLYP-D3(BJ)": 3.04, "CCSD(T)": 2.9}, "agreement": "They agree on its sign, and span 0.25 eV (9% of ωB97M-V's).", "of_which_eV": {"zero-point": -0.14, "spin–orbit": 0.0}, "dissociation_energy_of_VO(OMe)⁻_into_these_in_ωB97M-V_eV": 4.09}, {"dissociative attachment": "e⁻ + VO(OMe) → VO + OCH3⁻", "eV": {"ωB97M-V": 2.55, "PBE0-D3(BJ)": 2.34, "r²SCAN-D4": 2.28, "B2GP-PLYP-D3(BJ)": 2.5, "CCSD(T)": 2.56}, "agreement": "They agree on its sign, and span 0.28 eV (11% of ωB97M-V's).", "of_which_eV": {"zero-point": -0.16, "spin–orbit": 0.0}, "dissociation_energy_of_VO(OMe)⁻_into_these_in_ωB97M-V_eV": 3.77}, {"ion pair": "e⁻ + VO(OMe) → VO⁺ + OCH3⁻ + e⁻", "eV": {"ωB97M-V": 9.75, "PBE0-D3(BJ)": 9.8, "r²SCAN-D4": 9.88, "B2GP-PLYP-D3(BJ)": 9.72, "CCSD(T)": 9.84}, "agreement": "They agree on its sign, and span 0.16 eV (2% of ωB97M-V's).", "of_which_eV": {"zero-point": -0.16, "spin–orbit": 0.0}}]}], "notes": ["In ωB97M-V the lowest dissociative ionisation here is e⁻ + VO(OMe) → VO + OCH3⁺ (rearranged) + 2 e⁻, at 11.19 eV. It's the lowest in the other methods too.", "Of the thresholds given, the lowest whose ion keeps its own bonds is e⁻ + VO(OMe) → VO⁺ + OCH3 + 2 e⁻, at 11.22 eV.", "In ωB97M-V the lowest dissociative attachment here is e⁻ + VO(OMe) → VO + OCH3⁻, at 2.55 eV. It's the lowest in the other methods too."]}, "structures": [{"species": "VO(OMe)", "spin": "triplet", "⟨S²⟩_in_ωB97M-V": 2.03, "spins_relaxed": ["singlet", "triplet"], "electronic_energies_of_other_low_spins_over_this_one_eV": {"singlet": {"ωB97M-V": 0.41, "PBE0-D3(BJ)": 0.33, "r²SCAN-D4": 0.19, "B2GP-PLYP-D3(BJ)": 0.34, "note": "This is a mixture of spins (⟨S²⟩ is 1.00 in ωB97M-V), so the pure singlet's gap may differ much. It's probably about twice as large."}}, "starts_relaxed": {"by the learned potential": 30, "by DFT": 10}, "in_ωB97X-D3(BJ)": {"parts": [{"part": "V", "count": 1, "Hirshfeld_charge_e": 0.69, "Hirshfeld_spin": 2.12}, {"part": "O", "count": 1, "distances_Å": {"V–O": 1.595}, "Hirshfeld_charge_e": -0.44, "Hirshfeld_spin": -0.13}, {"part": "OMe", "count": 1, "distances_Å": {"V–O": 1.836}, "Hirshfeld_charge_e": -0.25, "Hirshfeld_spin": 0.01}], "angles_degrees": {"O–V–O": [160]}, "zero_point_energy_eV": 1.202, "harmonic_wavenumbers_cm⁻¹": "36 66 206 220 526 1067 1189 1192 1223 1490 1505 1506 3014 3077 3079", "atoms_Å": "V 0.000 0.000 0.000; O -0.531 -1.500 0.104; C 0.442 2.794 -1.512; O 0.342 1.659 -0.708; H -0.389 3.483 -1.317; H 1.380 3.326 -1.312; H 0.421 2.528 -2.577"}}, {"species": "VO(OMe)⁺", "spin": "doublet", "⟨S²⟩_in_ωB97M-V": 0.76, "spins_relaxed": ["doublet", "quartet"], "starts_relaxed": {"by the learned potential": 24, "by DFT": 7}, "in_ωB97X-D3(BJ)": {"parts": [{"part": "V", "count": 1, "Hirshfeld_charge_e": 1.11, "Hirshfeld_spin": 1.06}, {"part": "O", "count": 1, "distances_Å": {"V–O": 1.532}, "Hirshfeld_charge_e": -0.2, "Hirshfeld_spin": -0.07}, {"part": "OMe", "count": 1, "distances_Å": {"V–O": 1.7}, "Hirshfeld_charge_e": 0.08, "Hirshfeld_spin": 0.01}], "angles_degrees": {"O–V–O": [118]}, "zero_point_energy_eV": 1.228, "harmonic_wavenumbers_cm⁻¹": "93 107 186 253 652 1120 1132 1167 1193 1475 1484 1487 3084 3185 3191", "atoms_Å": "V 0.000 0.000 0.000; O -0.449 -1.384 -0.480; C -0.290 1.847 -2.406; O -0.036 1.290 -1.108; H -1.029 2.639 -2.283; H 0.649 2.264 -2.772; H -0.658 1.067 -3.071"}}, {"species": "VO(OMe)⁻", "spin": "quartet", "⟨S²⟩_in_ωB97M-V": 3.78, "spins_relaxed": ["doublet", "quartet"], "electronic_energies_of_other_low_spins_over_this_one_eV": {"doublet": {"ωB97M-V": 0.34, "PBE0-D3(BJ)": 0.49, "r²SCAN-D4": 0.4, "B2GP-PLYP-D3(BJ)": 0.42, "note": "This is a mixture of spins (⟨S²⟩ is 1.57 in ωB97M-V), so the pure doublet's gap may differ much."}}, "starts_relaxed": {"by the learned potential": 40, "by DFT": 12}, "in_ωB97X-D3(BJ)": {"parts": [{"part": "V", "count": 1, "Hirshfeld_charge_e": -0.04, "Hirshfeld_spin": 3.03}, {"part": "O", "count": 1, "distances_Å": {"V–O": 1.642}, "Hirshfeld_charge_e": -0.57, "Hirshfeld_spin": -0.08}, {"part": "OMe", "count": 1, "distances_Å": {"V–O": 1.885}, "Hirshfeld_charge_e": -0.4, "Hirshfeld_spin": 0.05}], "angles_degrees": {"O–V–O": [143]}, "zero_point_energy_eV": 1.165, "harmonic_wavenumbers_cm⁻¹": "47 72 134 210 472 929 1184 1189 1218 1480 1498 1500 2933 2963 2969", "atoms_Å": "V 0.000 0.000 0.000; O -0.555 -1.541 0.105; C -0.194 2.103 -2.347; O 0.089 1.493 -1.147; H -1.223 2.504 -2.379; H 0.485 2.954 -2.537; H -0.094 1.416 -3.206"}}], "notes_on_the_results": {"doubts": ["ωB97M-V is 0.43 eV from CCSD(T) for e⁻ + VO(OMe) → V(OMe) + O⁻ (and over 0.35 eV for the adiabatic ionisation energy, the vertical ionisation energy and 2 more thresholds), so the main value is unsure.", "CCSD(T) is unsure, since its triples move it by 0.89 eV for e⁻ + VO(OMe) → V(OMe) + O⁺ + 2 e⁻ (and over 0.6 eV for 4 more thresholds).", "In the reference determinant of CCSD(T), VO⁻ is a mixture of spins (⟨S²⟩ is 2.18, against 2.00 for a pure triplet), which makes CCSD(T) and B2GP-PLYP-D3(BJ) less sure.", "In the reference determinant of B2GP-PLYP-D3(BJ), VO(OMe)⁺ at the neutral's structure is a mixture of spins (⟨S²⟩ is 1.01, against 0.75 for a pure doublet), which makes B2GP-PLYP-D3(BJ) less sure."]}, "run_times": ["search over shapes, conformers and spins, with the learned potential OrbMol-v2, 3 runs (2 to 7 atoms): 11 to 25 s each on 4 vCPUs (AMD EPYC, Intel Xeon).", "ωB97X-D3(BJ) relaxations of a neutral species, with its vibrations, and its single points in four functionals and with spin–orbit coupling, and its ions at that structure, its Hartree–Fock orbitals and its dipole in small fields, in PySCF, 5 runs (1 to 7 atoms): 36 to 1,622 s each on 4 vCPUs (AMD EPYC).", "CCSD(T) in a quadruple-zeta basis, in PySCF, 9 runs (6 to 7 atoms): 273 to 1,058 s each on 8 vCPUs (AMD EPYC).", "search over the ions' shapes, conformers and spins, with the learned potential OrbMol-v2, 3 runs (5 to 7 atoms): 29 to 49 s each on 4 vCPUs (AMD EPYC).", "ωB97X-D3(BJ) relaxations of a cation, with its vibrations, and its single points in four functionals and with spin–orbit coupling, in PySCF, 5 runs (1 to 7 atoms): 7 to 619 s each on 4 vCPUs (AMD EPYC).", "ωB97X-D3(BJ) relaxations of an anion, with its vibrations, and its single points in four functionals and with spin–orbit coupling, in PySCF, 5 runs (1 to 7 atoms): 10 to 1,148 s each on 4 vCPUs (AMD EPYC).", "CCSD(T) in a quadruple-zeta basis, in PySCF, 9 runs (1 to 5 atoms): 5 to 96 s each on 4 vCPUs (AMD EPYC, Intel Xeon)."]}